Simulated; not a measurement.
{"formula": "FeMo2O8(O2)", "space_group": "P-1", "property": "refractive index and optical absorption", "method": {"name": "r²SCAN+rVV10 by independent particles, moved to HSE06's gap, without excitons, local fields, phonons or spin–orbit coupling", "program": "dft", "known_error": "We have no test on magnets, and in our tests on 54 other crystals with direct gaps over 1.2 eV, it missed the refractive index measured below the gap by 3% on average."}, "notes": ["Local fields, which are strong in an O–O pair, would lower the index most along its bond, and can halve the birefringence.", "The onsets share the error of HSE06's gap. In our tests on 44 magnetic insulators of 3d metals, HSE06 missed the measured gap, mostly an edge of absorption, by 0.7 eV on average, and was usually too wide.", "Coordinates of k are in the reciprocal axes of the conventional cell.", "The remaining notes are on the crystal's structure and ground state.", "Without a U, the gap in r²SCAN+rVV10 of a compound with moments on an open d shell can be several times too narrow.", "r²SCAN+rVV10 can choose the wrong magnetic order, or give one to a crystal that really has none."], "caution": "Some of these results are doubtful; see the notes after them.", "values": {"refractive_index_at_long_wavelengths": 2.18, "electronic_permittivity": 4.75, "refractive_index_at_589_nm": 2.33, "refractive_index_at_589_nm_by_polarisation": {"at 39° from b": 2.17, "at 25° from c": 2.26, "at 45° from a": 2.55}, "birefringence_at_long_wavelengths": 0.254, "birefringence_at_589_nm": 0.385, "abbe_number": null, "onset_of_direct_absorption_at_1_per_μm_eV": 2.63, "onset_above_band_gap_eV": 0.02, "onset_of_direct_absorption_at_10_per_μm_eV": 2.74, "direct_absorption_at_589_nm_per_μm": 0, "efficiency_of_an_ideal_solar_cell_0.5_μm_thick_by_direct_absorption_percent": 8.8}, "structure": {"cell": {"a": 7.249, "b": 7.524, "c": 6.749, "alpha": 71.61, "beta": 87.97, "gamma": 85.72}, "sites": [["Fe", "2i", 0.0461, 0.1561, 0.0941], ["Mo", "2i", 0.0789, 0.2678, 0.546], ["Mo", "2i", 0.2774, 0.533, 0.7879], ["O", "2i", 0.0225, 0.1064, 0.8146], ["O", "2i", 0.0119, 0.4974, 0.3144], ["O", "2i", 0.1769, 0.7056, 0.9061], ["O", "2i", 0.1298, 0.1263, 0.3866], ["O", "2i", 0.1937, 0.6909, 0.5117], ["O", "2i", 0.2371, 0.3146, 0.9922], ["O", "2i", 0.2893, 0.3392, 0.6043], ["O", "2i", 0.3857, 0.922, 1.1881], ["O", "2i", 0.4932, 0.9895, 0.7811], ["O", "2i", 0.5064, 0.5573, 0.7714]], "relaxed_in": "r²SCAN+rVV10", "starting_structure": "a calculated one from the Alexandria database"}, "ground_state": {"method": "r²SCAN+rVV10", "program": "dft", "energy_above_hull_meV_per_atom": 154, "magnetic_order": "antiferromagnetic"}, "notes_on_the_results": {"notes": ["Every transition is moved up by 1.54 eV, which makes the least direct gap 2.62 eV, as in HSE06. That is also its band gap, to within 0.02 eV.", "The transition across r²SCAN+rVV10's least direct gap, at the zone-boundary point k = (0.5, 0.5, 0), is weak: its Kane energy 2|p|²/m is 0.04 eV, as a mean over polarisations. No transition at that point up to 3.0 eV higher has a mean Kane energy of 1 eV.", "Some polarisation reaches 1 per μm at 2.62 eV, and at 2.73 eV all of them do, a spread of 0.11 eV. The first polarisation lies at 49° from b and the last at 48° from a, 87° apart.", "Up to 10 eV, the mean ε₂, smoothed by 0.1 eV, has peaks of 2.9 at 2.8 eV, 4.7 at 4.8 eV, 5.4 at 6.0 eV and 3.9 at 9.3 eV.", "The mean index rises by 0.2482 from 656 to 486 nm, for an Abbe number of 5.4, which doesn't count, since the crystal absorbs at or near those wavelengths.", "The mean indices, the absorption, its onsets and the efficiency are from n and k averaged over the three principal polarisations, whose permittivities are the eigenvalues of the complex tensor. The electronic permittivity is the mean of those eigenvalues in the static limit, and so needn't be the mean index squared.", "Sunlight (AM1.5G) offers 4.9 mA/cm² above the band gap of 2.61 eV, of which a film 500 nm thick on a mirror, with no reflection at its front, absorbs 4.2. With only the radiative loss of a perfect absorber with that gap, a film's efficiency would be 8.8%. That is as uncertain as the absorption near the edge.", "The shift exceeds the gap that it corrects, so the strength of the absorption near the edge is uncertain. Where that absorption is strong, the index is uncertain too, even at long wavelengths. In a magnet one shift for all transitions is crude, and those within an ion's own shell, which colour many such crystals, are missing. Local fields would lower the index and the absorption most for light polarised perpendicular to its layers. In our tests on four layered semiconductors, that index less the one within the layers was 0.2 to 0.6 too high, so a large birefringence may be half the real one, and a small one many times too small or of the wrong sign.", "The remaining notes are on the crystal's structure and ground state.", "The crystal's relaxation moved far from the starting structure."]}, "run_times": {"this_property": ["HSE06 single point with band energies (26 atoms, 3×3×3 k-mesh, bands at 7 k-points, spin-polarised): 5.3 min on 16 vCPUs (Intel Xeon).", "PBEsol+U single point (26 atoms, 8 k-points, spin-polarised): 11 s on 4 vCPUs (Intel Xeon).", "PBEsol+U single point (26 atoms, 8 k-points, spin-polarised): 16 s on 16 vCPUs (Intel Xeon).", "HSE06 single point with band energies, 2 runs (26 atoms, 3×3×3 k-mesh, bands at 7 k-points, spin-polarised): 17 to 28 min each on 16 vCPUs (Intel Xeon).", "PBEsol+U search for the lowest filling of the orbitals (26 atoms, 8 k-points, spin-polarised, light settings): 20 s on 4 vCPUs (Intel Xeon).", "r²SCAN+rVV10 single point with independent-particle optics, 2 runs (26 atoms, 120 k-points, spin-polarised): 6.8 min (1 k-point for the optics, 64 empty bands) and 44 min (106 empty bands, k·p interpolation between the k-points) on 16 vCPUs (Intel Xeon).", "Together these used 27 vCPU-hours."]}}